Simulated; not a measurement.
{"formula": "TaBO4", "space_group": "I4_1/amd", "property": "Seebeck coefficient against doping and temperature", "of": {"carriers": "electrons"}, "method": {"name": "Boltzmann equation at a constant relaxation time, on HSE06's bands with spin–orbit coupling, as our own script fitted them to its levels and r²SCAN's", "program": "The DFT code and BoltzTraP2 26.3.1"}, "notes": ["BoltzTraP2 interpolated the bands from 179 k-points that symmetry leaves distinct, and misses further points near the edges by about 1 meV.", "Each mass is that of one parabolic band with as many electrons and the same conductivity or Seebeck coefficient.", "The values without an axis are for grains of all orientations side by side.", "While one sign of carrier conducts, the coefficient depends on how the relaxation time changes with energy, and not on its length. The second set of values has scattering in proportion to the density of states, which in doped crystals missed measurements by more, nearly always falling short, and sometimes had the wrong sign.", "Doping only moves the Fermi level in the static crystal's bands, which is crude at 10²¹ per cm³. Phonon drag and polarons are left out, and whether the crystal can be so doped or so heated isn't calculated.", "The remaining notes are on the crystal's structure and ground state.", "In a wide-gap oxide of Ti, V, Nb, Ta, Mo or W, the gap in r²SCAN is typically 0 to 15% below the measured edge of absorption, by our tests."], "caution": "Some of these results are doubtful; see the notes after them.", "structure": {"origin_choice": 2, "cell": {"a": 6.223, "c": 5.481}, "sites": [["Ta", "4a", 0, 0.75, 0.125], ["B", "4b", 0, 0.25, 0.375], ["O", "16h", 0, 0.0715, 0.1997]], "relaxed_in": "r²SCAN", "starting_structure": "a measured one from the Crystallography Open Database"}, "values": {"net_doping_per_cm3": [1e+18, 1e+19, 1e+20, 1e+21], "seebeck_coefficient_microvolt_per_K": {"300 K": [-802, -603, -405, -207], "600 K": [-847, -648, -450, -250], "900 K": [-867, -669, -470, -270]}, "seebeck_coefficient_with_scattering_by_density_of_states_microvolt_per_K": {"300 K": [-785, -586, -389, -198], "600 K": [-862, -664, -466, -270], "900 K": [-898, -700, -502, -303]}, "seebeck_coefficient_by_axis_microvolt_per_K": {"a": {"300 K": [-801, -603, -405, -207], "600 K": [-845, -646, -448, -247], "900 K": [-865, -667, -468, -268]}, "c": {"300 K": [-803, -604, -406, -210], "600 K": [-856, -658, -459, -260], "900 K": [-874, -676, -477, -277]}}, "conductivity_over_relaxation_time_1e18_per_ohm_m_s": {"300 K": [0.0067, 0.067, 0.67, 6.8], "600 K": [0.0064, 0.064, 0.64, 6.4], "900 K": [0.006, 0.06, 0.6, 5.9]}, "conductivity_over_relaxation_time_by_axis_1e18_per_ohm_m_s": {"a": {"300 K": [0.0082, 0.082, 0.82, 8.3], "600 K": [0.0078, 0.078, 0.78, 7.7], "900 K": [0.0072, 0.072, 0.72, 7.1]}, "c": {"300 K": [0.0037, 0.037, 0.37, 3.7], "600 K": [0.0037, 0.037, 0.37, 3.7], "900 K": [0.0036, 0.036, 0.36, 3.6]}}, "fermi_level_above_the_conduction_band_bottom_eV": {"300 K": [-0.18, -0.12, -0.06, 0.01], "600 K": [-0.4, -0.29, -0.17, -0.04], "900 K": [-0.64, -0.46, -0.28, -0.1]}, "conductivity_mass_in_electron_masses": {"300 K": [4.2, 4.2, 4.2, 4.2], "600 K": [4.4, 4.4, 4.4, 4.4], "900 K": [4.7, 4.7, 4.7, 4.8]}, "seebeck_mass_in_electron_masses": {"300 K": [11, 11, 11, 10], "600 K": [7.7, 7.7, 7.7, 7.3], "900 K": [6.0, 6.0, 6.0, 5.7]}, "highest_power_factor_over_relaxation_time_1e10_W_per_m_K2_s": {"300 K": 29, "600 K": 40, "900 K": 43}, "doping_at_that_power_factor_per_cm3": {"300 K": 1e+21, "600 K": 1e+21, "900 K": 1e+21}, "seebeck_coefficient_at_that_power_factor_microvolt_per_K": {"300 K": -207, "600 K": -250, "900 K": -270}, "gap_of_these_bands_eV": 5.25}, "ground_state": {"method": "r²SCAN", "program": "dft", "energy_above_hull_meV_per_atom": 0, "magnetic_order": "none"}, "notes_on_the_results": {"notes": ["The bands are r²SCAN's, corrected by a fit to HSE06's own levels at 52 k-points. Near the edges the fit misses a point that is left out of it by about 2 meV, on average.", "The bands have a gap of 5.25 eV, against a gap of 4.04 eV in r²SCAN with spin–orbit coupling.", "Within 0.3 eV of their bottom, the conduction bands have minima at a point near k = (0.19, 0.19, 0) (one valley) and at the zone-boundary point k = (0.5, 0.5, 0.5) (2 valleys, 0.26 eV higher). Here k is in the reciprocal axes of the conventional cell. Valleys with a barrier of under 15 meV between them count as one.", "The highest power factor is sought among the dopings of 10¹⁷ to 10²¹ per cm³ that give the coefficient the carriers' own sign, and leave the Fermi level within 0.5 eV of the gap. At 300, 600 and 900 K it is still rising at one of those limits."], "on_the_method": {"known_error": "In our only tests with gaps over 1 eV in r²SCAN, on three oxides and TiCoSb, whose gaps reach 2.2 eV, it fell short of all 14 measured coefficients, typically by a third."}}, "run_times": {"this_property": ["r²SCAN+SOC single point with band energies, 3 runs (12 atoms, 5×5×5 k-mesh): from 6 s (bands at 16 k-points) to 15 s (bands at 159 k-points) on 16 vCPUs (AMD EPYC), summing to 28 s.", "r²SCAN+SOC single point with band energies (12 atoms, 5×5×5 k-mesh, bands at 9 k-points): 12 s on 4 vCPUs (AMD EPYC).", "Gaussian-process model of a hybrid's correction to the bands, 3 runs: 1 to 2 s each on 4 vCPUs (Intel Xeon), summing to 4 s.", "HSE06+SOC single point with band energies, 2 runs (12 atoms, 45 k-points, light settings): 59 s (bands at 24 k-points) and 63 s (bands at 19 k-points) on 16 vCPUs (AMD EPYC).", "BoltzTraP2, band interpolation and Boltzmann transport (12 atoms, 11 bands, 179 irreducible k-points): 10 s on 4 vCPUs (Intel Xeon).", "BoltzTraP2, band interpolation and search for valleys (12 atoms, 11 bands, 179 irreducible k-points): 3 s on 4 vCPUs (Intel Xeon).", "Together these used 42 vCPU-minutes."]}}